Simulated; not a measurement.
{"material": "ZrO2 with Ca on 6.25% of the cation sites and Ta on 12.5% of the cation sites, stress-free", "wanted": "its permittivity, stiffness and piezoelectric constants", "series": ["Fluorite oxides with 2 Ca on cation sites and 4 Ta on cation sites, in a cell of 32 formula units, stress-free: the host changes", "ZrO2 with 2 X on cation sites and 4 Ta on cation sites, in a cell of 32 formula units, stress-free: the element X changes", "ZrO2 with n Ca on cation sites and 2n Ta on cation sites, in a cell of 32 formula units, stress-free: the number n changes"], "method": "Plane-wave PAW DFT in our DFT code, at 0 K, in a neutral periodic cell of 32 formula units, Zr26Ta4Ca2O64, with a smooth cutoff centred at 570 eV (510 in HSE06). Structures were searched with the learned potential PET-MAD, and relaxed on the forces of r²SCAN+rVV10. The cations are in one fixed quasi-random arrangement. The search for the tetragonal phase leans against forms in which Hf and Zr lose their eighth bond, so such a form can lie lower. The cell's edges are relaxed and its angles held, but for the monoclinic one. Values in r²SCAN, PBEsol, LDA and HSE06 are each relaxed again in that functional, on its own lattice. Gaps are between the last filled and the first empty level on four k-points that include Γ, after a search for lower electronic states. Optical permittivities and Born charges are by perturbation theory, on k-points that our DFT code refines. The ions' harmonic response, the stiffness and the Berry phases are by finite differences on the k-point (¼, ¼, ¼), and in HSE06 on those four points.", "definitions": "Permittivities are relative and at fixed strain, stiffnesses are at fixed field, and piezoelectric constants are the proper ones. All are those of one domain, with no part from moving walls, hopping defects or a change of phase. Axes 1, 2 and 3 are x, y and z, which lie along or near each cell's a, b and c. In the polar phase a is the long axis, and c points along the polarisation as counted from the fluorite structure. The tetragonal phase has a cell like the fluorite's, and its fourfold axis is that of its largest shift, which is usually a. d33f is along c, with the plane across it clamped. A mean is a third of the trace. The effective polar frequency is that at which one vibration with all the Born charges' strength would give the ions' part of the permittivity. The shifts are means along axis 3, for a field or a strain along it, and linearity is tested only there. Coordinations are Hoppe's effective ones.", "known_errors": ["Mean errors of r²SCAN+rVV10 against measurements at room temperature, with marks that were set beforehand: monoclinic and polar fluorites' static permittivity, 17% on 4 values (mark 25%); bulk yttria-stabilised zirconia's static permittivity, 21% on 4 values (mark 20%) and 44% on 1 change with doping, which misses; doped tetragonal and cubic films' static permittivity, 41% on 6 values (mark 25%), which misses; yttria-stabilised zirconia's optical permittivity, 9% on 1 value (mark 10%).", "For HfO2 and its alloys alone, the sizes were off by these amounts: static permittivity −31 to +145% (8 values).", "For ZrO2 and its alloys alone, the sizes were off by these amounts: static permittivity −11 to +27% (6 values); optical permittivity +9% (1 value).", "Laboratories differ by up to about half on these permittivities. Stiffnesses, piezoelectric constants, strained films and uncompensated vacancies weren't checked against measurements.", "Against denser k-meshes, in one or two doped cells, the semilocal permittivities, stiffnesses and e33 moved by 0.2% at most, and the shears' e by under 2%, but the one k-point splits tetragonal HfO2's two equal principal values by up to 6%.", "In 16 polar cells VASP, along our DFT code's patterns of shifts, differed on average by 2.9% in the ions' part of ε33, 3.7% in e33 and 0.6% in C33.", "In 3 doped hafnias, the standard deviation between two or three quasi-random arrangements was 0 to 2% in the monoclinic phase's mean static permittivity, 1 to 5% in the polar one's, 18 to 39% in the tetragonal one's and 7 to 43% in e33.", "In 5 doped zirconias, the standard deviation between two or three quasi-random arrangements was 0 to 1% in the monoclinic phase's mean static permittivity, 1 to 10% in the polar one's, 2 to 7% in the tetragonal one's and 3 to 32% in e33."], "doubts": ["Some of these results are doubtful; see the notes after them."], "phases": {"polar orthorhombic (Pca2₁)": {"mean_static_permittivity": {"r²SCAN+rVV10": 27.4, "r²SCAN": 28.6, "PBEsol": 28.4, "LDA": 25.9, "HSE06": 27.2}, "static_permittivity_11_22_33": {"r²SCAN+rVV10": [22.1, 31.5, 28.6], "r²SCAN": [22.6, 33.1, 30.0], "PBEsol": [23.4, 32.9, 28.8], "LDA": [22.0, 29.4, 26.3], "HSE06": [21.7, 31.1, 28.6]}, "mean_optical_permittivity": {"r²SCAN+rVV10": 5.05, "r²SCAN": 5.03, "PBEsol": 5.51, "LDA": 5.51, "HSE06": 4.67}, "e33_C_per_m2": {"r²SCAN+rVV10": -1.51, "r²SCAN": -1.43, "PBEsol": -1.3, "LDA": -1.39, "HSE06": -1.33}, "e31_C_per_m2": {"r²SCAN+rVV10": -1.64, "r²SCAN": -2.1, "PBEsol": -1.57, "LDA": -1.18, "HSE06": -2.31}, "e32_C_per_m2": {"r²SCAN+rVV10": -1.79, "r²SCAN": -1.85, "PBEsol": -1.66, "LDA": -1.6, "HSE06": -1.79}, "e15_C_per_m2": {"r²SCAN+rVV10": -0.12, "r²SCAN": -0.21, "PBEsol": -0.14, "LDA": -0.07, "HSE06": -0.27}, "e24_C_per_m2": {"r²SCAN+rVV10": 1.06, "r²SCAN": 1.04, "PBEsol": 1.02, "LDA": 0.94, "HSE06": 0.84}, "d33_pm_per_V": {"r²SCAN+rVV10": -2.2, "r²SCAN": -1.6, "PBEsol": -1.7, "LDA": -2.2, "HSE06": -1.2}, "d31_pm_per_V": {"r²SCAN+rVV10": -3.0, "r²SCAN": -5.3, "PBEsol": -3.1, "LDA": -1.1, "HSE06": -6.5}, "d32_pm_per_V": {"r²SCAN+rVV10": -3.0, "r²SCAN": -2.8, "PBEsol": -2.9, "LDA": -2.9, "HSE06": -2.3}, "d15_pm_per_V": {"r²SCAN+rVV10": -1.5, "r²SCAN": -2.9, "PBEsol": -1.8, "LDA": -0.8, "HSE06": -3.8}, "d24_pm_per_V": {"r²SCAN+rVV10": 13.4, "r²SCAN": 13.6, "PBEsol": 13.7, "LDA": 11.5, "HSE06": 10.3}, "d33f_pm_per_V": {"r²SCAN+rVV10": -4.07, "r²SCAN": -3.86, "PBEsol": -3.61, "LDA": -3.67, "HSE06": -3.46}, "C11_C22_C33_GPa": {"r²SCAN+rVV10": [339, 375, 372], "r²SCAN": [307, 371, 371], "PBEsol": [330, 363, 361], "LDA": [375, 384, 379], "HSE06": [298, 384, 384]}, "C23_C13_C12_GPa": {"r²SCAN+rVV10": [128, 110, 133], "r²SCAN": [125, 96, 118], "PBEsol": [127, 110, 132], "LDA": [136, 129, 155], "HSE06": [127, 89, 115]}, "C44_C55_C66_GPa": {"r²SCAN+rVV10": [80, 78, 115], "r²SCAN": [78, 71, 109], "PBEsol": [75, 74, 109], "LDA": [81, 85, 119], "HSE06": [82, 69, 109]}, "Hill_bulk_and_shear_moduli_GPa": {"r²SCAN+rVV10": [203, 100], "r²SCAN": [191, 96], "PBEsol": [199, 95], "LDA": [219, 103], "HSE06": [190, 98]}, "gap_eV": {"r²SCAN+rVV10": 4.06, "r²SCAN": 4.08, "PBEsol": 3.57, "LDA": 3.56, "HSE06": 5.23}, "lattice_constants_A": {"r²SCAN+rVV10": [5.265, 5.051, 5.094], "r²SCAN": [5.285, 5.063, 5.108], "PBEsol": [5.252, 5.043, 5.084], "LDA": [5.204, 5.007, 5.044], "HSE06": [5.269, 5.049, 5.095]}, "what_explains_them_in_r²SCAN+rVV10": {"volume_per_cation_site_A3": 33.87, "density_g_per_cm3": 6.434, "by_element": {"Ta": {"coordination": 6.4, "bond_A": 2.041, "bader_charge_e": 3.03, "mean_born_charge_e": 6.26, "shift_against_O_pm_per_MV_per_cm": 0.91, "shift_against_O_pm_per_percent_of_strain": -1.11}, "Zr": {"coordination": 6.6, "bond_A": 2.142, "bader_charge_e": 2.69, "mean_born_charge_e": 5.39, "shift_against_O_pm_per_MV_per_cm": 1.03, "shift_against_O_pm_per_percent_of_strain": -1.18}, "Ca": {"coordination": 6.8, "bond_A": 2.301, "bader_charge_e": 1.58, "mean_born_charge_e": 2.57, "shift_against_O_pm_per_MV_per_cm": 0.93, "shift_against_O_pm_per_percent_of_strain": -1.2}, "O": {"coordination": 3.3, "bond_A": 2.13, "bader_charge_e": -1.33, "mean_born_charge_e": -2.66}}, "largest_shear_stress_that_the_held_shape_leaves_GPa": 0.3, "anions'_mean_polar_shift_A": 0.268, "effective_polar_frequency_per_cm": 288, "ions'_part_of_the_permittivity_33": {"linear": 23.6, "between fields of ±1 MV/cm": 24.2}, "with_the_ions_clamped": {"e33_C_per_m2": 0.62, "C33_GPa": 429}, "ions'_part_of_e33_C_per_m2": {"linear": -2.13, "between strains of ±0.5%": -2.21}}, "second_code": {"method": "VASP 6.6.1, in r²SCAN+rVV10 at 600 eV on a shifted 2×2×2 k-mesh, from its own forces, stresses and Berry phases at our DFT code's structure, with the ions free only along our DFT code's patterns of shifts", "ions'_part_of_the_permittivity_33": {"our DFT code": 23.59, "VASP": 23.1}, "e33_C_per_m2": {"our DFT code": -1.51, "VASP": -1.5}, "C33_GPa": {"our DFT code": 372, "VASP": 372}}}, "tetragonal (P4₂/nmc)": {"mean_static_permittivity": {"r²SCAN+rVV10": 63.5, "r²SCAN": 45.2, "PBEsol": 63.0, "LDA": 42.2, "HSE06": 31.2}, "static_permittivity's_principal_values": {"r²SCAN+rVV10": [21.2, 64.9, 104.4], "r²SCAN": [19.0, 44.5, 72.2], "PBEsol": [22.9, 68.9, 97.1], "LDA": [24.3, 47.0, 55.4], "HSE06": [20.4, 33.9, 39.2]}, "mean_optical_permittivity": {"r²SCAN+rVV10": 5.09, "r²SCAN": 4.95, "PBEsol": 5.57, "LDA": 5.59, "HSE06": 4.61}, "gap_eV": {"r²SCAN+rVV10": 4.16, "r²SCAN": 4.31, "PBEsol": 3.64, "LDA": 3.49, "HSE06": 5.42}, "lattice_constants_A": {"r²SCAN+rVV10": [5.208, 5.078, 5.089], "r²SCAN": [5.313, 5.095, 5.115], "PBEsol": [5.18, 5.068, 5.079], "LDA": [5.103, 5.033, 5.043], "HSE06": [5.286, 5.085, 5.106]}, "share_of_Hf_and_Zr_with_eight_bonds_of_those_that_vacancies_allow": {"r²SCAN+rVV10": 0.88, "r²SCAN": 0.35, "PBEsol": 0.88, "LDA": 0.92, "HSE06": 0.23}, "no_value": {"r²SCAN+rVV10": "It's unstable against some strain, so nothing that rests on its stiffness is given."}, "what_explains_them_in_r²SCAN+rVV10": {"volume_per_cation_site_A3": 33.65, "density_g_per_cm3": 6.476, "by_element": {"Ta": {"coordination": 5.7, "bond_A": 2.002, "bader_charge_e": 3.02, "mean_born_charge_e": 6.34, "shift_against_O_pm_per_MV_per_cm": 3.75}, "Zr": {"coordination": 6.6, "bond_A": 2.149, "bader_charge_e": 2.7, "mean_born_charge_e": 5.45, "shift_against_O_pm_per_MV_per_cm": 3.09}, "Ca": {"coordination": 7.6, "bond_A": 2.338, "bader_charge_e": 1.59, "mean_born_charge_e": 2.55, "shift_against_O_pm_per_MV_per_cm": 2.88}, "O": {"coordination": 3.2, "bond_A": 2.132, "bader_charge_e": -1.33, "mean_born_charge_e": -2.69}}, "largest_shear_stress_that_the_held_shape_leaves_GPa": 0.3, "anions'_mean_tetragonal_shift_along_a_b_c_A": [0.27, 0.05, 0.04], "effective_polar_frequency_per_cm": 179, "ions'_part_of_the_permittivity_33": {"linear": 63.2, "between fields of ±1 MV/cm": 78.4}}}, "monoclinic (P2₁/c)": {"mean_static_permittivity": {"r²SCAN+rVV10": 20.3, "r²SCAN": 20.8, "PBEsol": 21.2, "LDA": 20.0, "HSE06": 20.0}, "static_permittivity's_principal_values": {"r²SCAN+rVV10": [16.4, 21.4, 23.2], "r²SCAN": [16.8, 21.7, 23.8], "PBEsol": [17.2, 22.1, 24.4], "LDA": [16.1, 20.8, 22.9], "HSE06": [16.5, 20.7, 22.7]}, "mean_optical_permittivity": {"r²SCAN+rVV10": 4.9, "r²SCAN": 4.86, "PBEsol": 5.31, "LDA": 5.31, "HSE06": 4.51}, "Hill_bulk_and_shear_moduli_GPa": {"r²SCAN+rVV10": [167, 92]}, "gap_eV": {"r²SCAN+rVV10": 4.0, "r²SCAN": 3.97, "PBEsol": 3.45, "LDA": 3.47, "HSE06": 5.09}, "lattice_constants_A": {"r²SCAN+rVV10": [5.278, 5.124, 5.223], "r²SCAN": [5.318, 5.149, 5.219], "PBEsol": [5.285, 5.126, 5.205], "LDA": [5.227, 5.081, 5.174], "HSE06": [5.315, 5.148, 5.195]}, "what_explains_them_in_r²SCAN+rVV10": {"angles_deg": [90.0, 90.0, 99.1], "volume_per_cation_site_A3": 34.86, "density_g_per_cm3": 6.251, "by_element": {"Ta": {"coordination": 6.3, "bond_A": 2.034, "bader_charge_e": 3.02, "mean_born_charge_e": 6.2, "shift_against_O_pm_per_MV_per_cm": 0.58}, "Zr": {"coordination": 6.7, "bond_A": 2.14, "bader_charge_e": 2.68, "mean_born_charge_e": 5.32, "shift_against_O_pm_per_MV_per_cm": 0.59}, "Ca": {"coordination": 6.8, "bond_A": 2.294, "bader_charge_e": 1.58, "mean_born_charge_e": 2.56, "shift_against_O_pm_per_MV_per_cm": 0.49}, "O": {"coordination": 3.3, "bond_A": 2.129, "bader_charge_e": -1.33, "mean_born_charge_e": -2.63}}, "largest_shear_stress_that_the_held_shape_leaves_GPa": 0.5, "effective_polar_frequency_per_cm": 342, "ions'_part_of_the_permittivity_33": {"linear": 16.5, "between fields of ±1 MV/cm": 16.5}}}}, "changes": {"from": "ZrO2, stress-free", "the polar phase's mean static permittivity": {"r²SCAN+rVV10": 2.4, "r²SCAN": 2.8, "PBEsol": 2.0, "LDA": 1.4, "HSE06": 2.4, "methods_agree_on_the_sign": "yes"}, "the polar phase's e33, in C/m²": {"r²SCAN+rVV10": 0.15, "r²SCAN": 0.05, "PBEsol": 0.26, "LDA": 0.39, "HSE06": 0.08, "methods_agree_on_the_sign": "yes"}, "the polar phase's d33 with its plane clamped, in pm/V": {"r²SCAN+rVV10": 0.36, "r²SCAN": 0.04, "PBEsol": 0.68, "LDA": 1.09, "HSE06": 0.1, "methods_agree_on_the_sign": "too close to tell"}, "the tetragonal phase's mean static permittivity": {"r²SCAN+rVV10": 14.8, "r²SCAN": -11.6, "PBEsol": 11.5, "LDA": 2.0, "HSE06": -21.1, "methods_agree_on_the_sign": "no"}, "the monoclinic phase's mean static permittivity": {"r²SCAN+rVV10": 0.5, "r²SCAN": 0.7, "PBEsol": 0.6, "LDA": 0.5, "HSE06": 0.8, "methods_agree_on_the_sign": "yes"}}, "r²SCAN+rVV10_structure_of_the_polar_phase": {"cell_A": [[10.53, 0.0, 0.0], [0.0, 10.103, 0.0], [0.0, 0.0, 10.188]], "fractional_positions": {"Ta": "0.9831 0.9893 0.9977; 0.4819 0.4899 0.5026; 0.5194 0.2597 0.2461; 0.2655 0.4892 0.7547", "Zr": "0.9837 0.9929 0.5011; 0.0116 0.7553 0.7496; 0.0185 0.7568 0.2502; 0.9843 0.4922 0.9995; 0.9814 0.4935 0.5025; 0.0131 0.2600 0.7518; 0.0139 0.2620 0.2527; 0.7615 0.9868 0.7518; 0.7657 0.9938 0.2481; 0.7270 0.7537 0.9996; 0.7368 0.7602 0.4982; 0.7667 0.4968 0.2486; 0.7380 0.2582 0.9953; 0.7353 0.2597 0.5020; 0.4863 0.9872 0.0000; 0.4856 0.9890 0.5055; 0.5168 0.7599 0.2591; 0.4974 0.5027 0.9896; 0.5141 0.2540 0.7468; 0.2646 0.9913 0.7498; 0.2651 0.9935 0.2488; 0.2378 0.7574 0.0038; 0.2353 0.7614 0.5028; 0.2683 0.4920 0.2480; 0.2376 0.2543 0.9978; 0.2329 0.2594 0.5002", "Ca": "0.7595 0.4922 0.7496; 0.5108 0.7548 0.7484", "O": "0.8646 0.8544 0.8784; 0.8845 0.8569 0.6258; 0.8665 0.8584 0.3721; 0.8957 0.8666 0.1234; 0.9373 0.5970 0.8318; 0.8240 0.5984 0.5611; 0.9394 0.5899 0.3193; 0.8257 0.5954 0.0800; 0.8788 0.3448 0.8817; 0.8866 0.3500 0.6199; 0.8626 0.3599 0.3737; 0.8877 0.3556 0.1263; 0.9379 0.0825 0.8271; 0.8178 0.0913 0.5694; 0.9313 0.0947 0.3206; 0.8189 0.0842 0.0614; 0.6232 0.9034 0.8814; 0.6357 0.8930 0.6210; 0.6167 0.9019 0.3742; 0.6343 0.8901 0.1291; 0.6527 0.6364 0.8685; 0.5674 0.6451 0.5509; 0.6883 0.6649 0.3204; 0.5680 0.6509 0.0979; 0.6056 0.3730 0.8802; 0.6187 0.3938 0.6108; 0.6039 0.3947 0.3694; 0.6418 0.3878 0.1264; 0.6878 0.1602 0.8140; 0.5700 0.1560 0.5697; 0.6829 0.1684 0.3134; 0.5677 0.1560 0.0827; 0.3556 0.8641 0.8812; 0.3738 0.8617 0.6193; 0.3670 0.8646 0.3743; 0.3854 0.8536 0.1272; 0.4183 0.5727 0.8182; 0.3190 0.5847 0.5751; 0.4325 0.5895 0.3355; 0.3219 0.5877 0.0714; 0.3563 0.3513 0.8688; 0.3814 0.3631 0.6249; 0.3700 0.3553 0.3748; 0.3980 0.3535 0.1264; 0.4337 0.0907 0.8239; 0.3217 0.0996 0.5748; 0.4375 0.1054 0.3161; 0.3172 0.0909 0.0723; 0.1070 0.8898 0.8803; 0.1316 0.8972 0.6264; 0.1169 0.8938 0.3750; 0.1352 0.8980 0.1219; 0.1883 0.6532 0.8137; 0.0716 0.6607 0.5699; 0.1901 0.6617 0.3182; 0.0746 0.6565 0.0742; 0.1230 0.4017 0.8710; 0.1378 0.3967 0.6288; 0.1166 0.3957 0.3750; 0.1396 0.3840 0.1237; 0.1802 0.1585 0.8219; 0.0685 0.1604 0.5698; 0.1833 0.1599 0.3201; 0.0620 0.1463 0.0656"}}, "notes_on_the_results": {"doubts": ["In r²SCAN and HSE06 the tetragonal cell has distorted with the cell's own period, and only 23 to 35% of the Hf and Zr that could have eight bonds keep them. That can halve its permittivity. The other methods are in a less distorted form.", "In r²SCAN+rVV10 the tetragonal cell would deform if it were wholly free, so its permittivity is only that of a held cell. The other methods weren't tested for that.", "The tetragonal phase's ions don't respond linearly to fields of ±1 MV/cm in r²SCAN+rVV10, so its linear values may hold only for much smaller ones.", "The methods disagree widely on the tetragonal phase's mean static permittivity: from 31.2 to 63.5."]}, "run_times": ["one phase's search with PET-MAD, and its r²SCAN+rVV10 relaxations in our DFT code, 6 runs (96 atoms): 141 to 1,404 s each on 8 vCPUs (AMD EPYC, Intel Xeon).", "r²SCAN+rVV10 relaxations and responses to fields and strains, for 3 phases, in our DFT code (96 atoms): 4,278 s on 16 vCPUs (Intel Xeon).", "the phases relaxed again in r²SCAN, in our DFT code, with steps from PET-MAD (96 atoms): 234 s on 8 vCPUs (Intel Xeon).", "r²SCAN relaxations and responses to fields and strains, for 3 phases, in our DFT code (96 atoms): 3,276 s on 16 vCPUs (Intel Xeon).", "the phases relaxed again in PBEsol, in our DFT code, with steps from PET-MAD (96 atoms): 307 s on 8 vCPUs (Intel Xeon).", "PBEsol relaxations and responses to fields and strains, for 3 phases, in our DFT code (96 atoms): 1,114 s on 16 vCPUs (AMD EPYC).", "the phases relaxed again in LDA, in our DFT code, with steps from PET-MAD (96 atoms): 200 s on 8 vCPUs (Intel Xeon).", "LDA relaxations and responses to fields and strains, for 3 phases, in our DFT code (96 atoms): 2,533 s on 16 vCPUs (Intel Xeon).", "HSE06 relaxations and responses to fields and strains, for 3 phases, in our DFT code (96 atoms): 399 s on one H100."]}